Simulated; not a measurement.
{"formula": "RbBeF3", "space_group": "P2_12_12_1", "property": "elastic stiffness", "method": {"name": "r²SCAN, from the stresses under small strains with the atoms relaxed, at 0 K", "program": "dft", "known_error": "In our tests of r²SCAN on semiconductors and insulators without moments, the bulk modulus was typically 6% from the measured one (167 crystals), and the shear modulus 4%, mostly too high (57)."}, "notes": ["The remaining notes are on the crystal's structure and ground state.", "The gap of a halide in r²SCAN is typically 25 to 35% too narrow, by our tests."], "caution": "Some of these results are doubtful; see the notes after them.", "structure": {"cell": {"a": 4.612, "b": 5.71, "c": 12.288}, "sites": [["Rb", "4a", 0.2285, 0.1934, 0.3577], ["Be", "4a", 0.1679, 0.7869, 0.57], ["F", "4a", 0.1705, 0.2761, 0.9593], ["F", "4a", 0.2312, 0.6016, 0.6546], ["F", "4a", 0.237, 0.0366, 0.6018]], "relaxed_in": "r²SCAN", "starting_structure": "a calculated one from the Materials Cloud three-dimensional crystals database, as copied in the data set Massive Atomic Diversity"}, "values": {"bulk_modulus_GPa": null, "shear_modulus_GPa": null, "young_modulus_GPa": null, "poisson_ratio": null, "elastically_stable": null, "elastic_constants_GPa": null, "density_g_per_cm3": 3.11}, "ground_state": {"method": "r²SCAN", "program": "dft", "energy_above_hull_meV_per_atom": 0, "magnetic_order": "none"}, "notes_on_the_results": {"notes": ["A strain of about 1% moves atoms by up to 0.17 Å, too far for the stresses to be taken as linear in it, so there are no reliable elastic constants. The crystal is very soft along that motion, or unstable. Atoms of the site F3, counting that element's sites in the structure's order, move furthest, one of them roughly along [01−1], under the strain ε₃ = −1%, ε₆ = +1.5% (x along a and y in the plane of a and b).", "A linear fit to the stresses all the same gives, in GPa, C₁₁ = 53.8, C₁₂ = 22.7, C₁₃ = 13.0, C₂₂ = 43.6, C₂₃ = 14.4, C₃₃ = 18.3, C₄₄ = 7.1, C₅₅ = 8.3, C₆₆ = 20.5 (atoms relaxed under strains of about 1%, x along a and y in the plane of a and b). Hill's mean of those gives a bulk modulus of 20.7 GPa and a shear modulus of 10.3 GPa. These numbers may be far off, and don't count as results."]}, "run_times": {"this_property": ["r²SCAN relaxation in a fixed cell for the elastic constants, 6 runs (20 atoms, 60 k-points): from 18 s (4 steps) to 26 s (5 steps) on 16 vCPUs (AMD EPYC), summing to 2.2 min."]}}